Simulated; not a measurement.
{"formula": "Nd2MoO4(SeO3)2", "space_group": "P-1", "property": "band gap", "method": {"name": "HSE06, without phonons or spin–orbit coupling", "program": "our DFT code"}, "notes": ["HSE06's band edges were sought on its k-mesh, at points where the ground state's bands lie at or near their edges, and where its own levels pointed to a narrower gap. So a place that symmetry doesn't fix is usually taken from those bands, and is only rough.", "Real 4f levels can lie within the gap, and absorb light below it.", "Coordinates of k are in the reciprocal axes of the conventional cell.", "The remaining notes are on the crystal's structure and ground state.", "Nd is calculated as trivalent, with its 4f electrons held in the core, so their moment and levels are left out. Its PAW file is pslibrary's, regenerated with an added f projector that was set by agreement with VASP."], "structure": {"cell": {"a": 5.38, "b": 6.916, "c": 12.628, "alpha": 85.59, "beta": 83.86, "gamma": 70.03}, "sites": [["Nd", "2i", 0.0858, 0.3858, 0.3523], ["Nd", "2i", 0.1678, 0.1969, 0.048], ["Mo", "2i", 0.3633, 0.7769, 0.4405], ["Se", "2i", 0.2615, 0.9254, 0.7765], ["Se", "2i", 0.3963, 0.6038, 0.132], ["O", "2i", 0.1202, 0.7361, 0.7794], ["O", "2i", 0.1442, 0.9931, 0.9039], ["O", "2i", 0.1454, 0.6272, 0.4694], ["O", "2i", 0.1756, 0.0228, 0.3931], ["O", "2i", 0.1835, 0.665, 0.2417], ["O", "2i", 0.1852, 0.5587, 0.0467], ["O", "2i", 0.3574, 0.3434, 0.6468], ["O", "2i", 0.4148, 0.2158, 0.2029], ["O", "2i", 0.4364, 0.832, 0.0812], ["O", "2i", 0.4786, 0.7858, 0.5649]], "relaxed_in": "r²SCAN", "starting_structure": "a measured one from the Crystallography Open Database"}, "values": {"band_gap_eV": 4.52, "gap_type": "indirect", "valence_top_at": "Γ", "conduction_bottom_at": "near k = (0.08, −0.2, 0.35)", "least_direct_gap_eV": 4.56, "least_direct_gap_at": "Γ"}, "ground_state": {"method": "r²SCAN", "program": "our DFT code", "energy_above_hull_meV_per_atom": 0, "band_gap_eV": 3.58, "magnetic_order_without_4f_moments": "none"}, "notes_on_the_results": {"on_the_method": {"known_error": "In our tests on 35 oxides of early transition metals to which it gave over 4 eV, HSE06's gap was always wider than the measured one, mostly an edge of absorption, by 1.0 eV on average."}}, "run_times": {"this_property": ["Our DFT code, HSE06 single point with band energies (30 atoms, 18 k-points, bands at 11 k-points): 8.8 min on 16 vCPUs (AMD EPYC)."]}}